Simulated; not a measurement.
{"formula": "Ti5Ir4Ga", "space_group": "P4/mmm", "property": "orbital make-up of the electronic states", "method": {"name": "r²SCAN, with Löwdin's projections of the states", "program": "our DFT code", "known_error": "In our tests on 61 crystals, our DFT code and VASP agreed within 0.05 eV on a centre and 1 point on a share nine times in ten, but another choice of orbitals often changes a share by 10 to 60% of itself, and typically moves a centre by 0.1 eV, or by 0.3 for an early metal's d and 0.7 for a metal's p."}, "notes": ["Our DFT code projects the states on free atoms' orbitals, made orthogonal by Löwdin's method, and our own script averages over energy, so counts and shares are approximate.", "A shell's centre is the mean energy of the middle 80% of its filled states, over all its element's atoms, and its marks are the means around their 10% and 90% points. Its count includes its share of the bonds, so a formally empty shell has one too.", "Energies are from the Fermi level, and states are counted down to −12 eV, or −17 for Ti 3d, Ga 4s and Ga 4p. A shell may have gaps between its marks, so its centre is a mean and needn't be a level. Weight in a distant band can pull a mark far out, and the centre too.", "Densities of states are of both spins, and are converged to about 5%, except beside narrow peaks and in dips. Those at the Fermi level are averaged over about 0.1 eV, so beside a steep edge they take in its tail.", "The rest of the states lies in shells that aren't named, such as most elements' outer s, or in no orbital, as between the atoms. Most metals' empty p shells aren't projected on, so their neighbours' counts and shares take in part of that weight.", "These states are calculated without spin–orbit coupling, which would split Ir 5d."], "caution": "The crystal's structure or ground state is in some doubt; see the notes after the results.", "values": {"filled_shells": {"Ti 3d": {"electrons_per_atom": 2.9, "centre_eV": -2.78, "lower_mark_eV": -5.4, "upper_mark_eV": -0.3}, "Ir 5d": {"electrons_per_atom": 8.0, "centre_eV": -3.76, "lower_mark_eV": -5.4, "upper_mark_eV": -1.7}, "Ga 4s": {"electrons_per_atom": 1.2, "centre_eV": -7.55, "lower_mark_eV": -9.5, "upper_mark_eV": -4.0}, "Ga 4p": {"electrons_per_atom": 2.5, "centre_eV": -3.53, "lower_mark_eV": -7.0, "upper_mark_eV": -1.5}}, "states_at_the_fermi_level_per_eV_per_atom": 0.97, "mean_states_per_eV_per_atom_in_ranges_from_the_fermi_level": {"−1.5 to 0 eV": 0.5, "−0.3 to 0 eV": 0.91, "0 to 0.3 eV": 1.12, "0 to 1.5 eV": 1.38}, "shares_at_the_fermi_level_percent": {"Ti 3d": 65, "Ir 5d": 25, "Ga 4p": 1, "the rest": 9}, "states_at_the_fermi_level_per_eV_per_atom_of_its_element": {"Ti 3d": 1.26, "Ir 5d": 0.61, "Ga 4s": 0.017, "Ga 4p": 0.097}}, "structure": {"cell": {"a": 3.238, "c": 14.353}, "sites": [["Ti", "1a", 0, 0, 0], ["Ti", "2g", 0, 0, 0.1984], ["Ti", "2g", 0, 0, 0.397], ["Ir", "2h", 0.5, 0.5, 0.1005], ["Ir", "2h", 0.5, 0.5, 0.3013], ["Ga", "1d", 0.5, 0.5, 0.5]], "relaxed_in": "r²SCAN", "starting_structure": "a calculated one from the Alexandria database"}, "ground_state": {"method": "r²SCAN", "program": "our DFT code", "energy_above_hull_meV_per_atom": 99, "magnetic_order": "ferromagnetic", "kind_of_order_is_decided_in_this_method": false}, "notes_on_the_results": {"notes": ["Within 1.5 eV of the Fermi level the density of states, per eV and atom and averaged over about 0.1 eV, is highest (1.70) at +0.75 eV. Within 1.5 eV of the Fermi level it is lowest (0.20) at −0.75 eV.", "The remaining notes are on the crystal's structure and ground state.", "The magnetic order is undecided, since the lowest states are too close to rank with confidence. DFT often gives a metal weak moments that the real one lacks, so this one's may not be real."]}, "run_times": {"this_property": ["Our DFT code, r²SCAN single point with density of states, 3 runs (10 atoms, 2,000-point k-mesh for the density of states, spin-polarised): from 61 s (363 k-points) to 2.6 min (1,156 k-points) on 16 vCPUs, summing to 5.1 min."]}}